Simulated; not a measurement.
{"material": "amorphous SiO₂/largely crystalline HfO₂ with an oxide layer of 75% Po and 25% In", "family": "dipole layers between amorphous silica and largely crystalline hafnia", "design": {"dopant": "Po", "codopant": "In", "share": 25}, "added_cations_1e14_per_cm2": {"In": 1.81, "Po": 5.44}, "method": "Learned potentials made this structure. NEP89 quenched the two films, and PET-MAD relaxed them, and then, with every mass set to 25 u, melted the middle of the stack at 5000 K, held it at 3200 K for 4.5 ps, cooled it to 1400 K in 9 ps and then to 100 K, and relaxed it. r²SCAN at 500 eV (PAW, Γ point, dipole correction) then relaxed it for up to 12 steps, towards 0.12 eV/Å. Atoms tagged 0 stayed where the potentials put them, and those tagged 2 moved as one body. The undoped stacks' and crystalline oxides' values were calculated beforehand in the DFT code, with the same PAW files. A threshold shift is the vacuum step of a blank, which is the same stack with a layer of HfO₂, less this stack's.", "check_against_measurements": "This method missed its check: for six elements, differences between mean shifts were 0.32 V off, where 0.25 was allowed and predicting no change gives 0.44. That supports a large change's direction, and not its size. The other quantities are unchecked. No measured shift was compared for In. No measured shift was compared for Po.", "limits": "There is no silicon channel, gate metal or fixed charge, and the layer was put at the interface by hand. The potentials have no explicit long-range electrostatics. PET-MAD's energies favour large dipoles more than r²SCAN's do, so it probably exaggerates differences between layers. The slab's free faces can set its gap. The melt's height is fixed by an assumed volume for each oxide, which the added thickness mostly repeats.", "note": "This is one small glass. Its step scatters from glass to glass by 0.6 to 1.2 V, depending on the layer, so only the mean of many is a prediction. A state's shares are as the DFT code divides it among the atoms, and another division would give other shares.", "zero_of_the_shifts": "The blank only adds HfO₂ to HfO₂, which should shift nothing, yet its vacuum step lies 0.26 ± 0.05 V from that of the stack with no layer, for an unknown cause. So the zero of these shifts is unsure by about that much, and those from the blank were mostly more negative than the measured ones.", "threshold_shift_of_all_cells_V": {"mean": -0.716, "standard_error": 0.068, "cells": 125, "mean_from_the_stack_with_no_layer": -0.455}, "r2SCAN": {"vacuum_step_hafnia_less_silica_eV": -1.207, "slab_gap_eV": 3.248, "highest_filled_state_shares": {"Si": 0.03, "O": 0.94, "Hf": 0.01, "Po": 0.02, "In": 0.01}, "lowest_empty_state_shares": {"Si": 0.01, "O": 0.48, "Hf": 0.07, "Po": 0.44, "In": 0.0}, "threshold_shift_V": -0.333, "largest_force_left_eV_per_angstrom": 0.143, "dopants": {"In": {"effective_coordination_number": 4.77, "oxygen_bond_angstrom": 2.135, "share_of_its_oxygens_on_Si": 0.9, "share_of_its_oxygens_on_Hf": 0.1}, "Po": {"effective_coordination_number": 3.86, "oxygen_bond_angstrom": 2.107, "share_of_its_oxygens_on_Si": 0.33, "share_of_its_oxygens_on_Hf": 0.62}}, "Si_O_Si_bridges": 39, "oxygens_on_one_Si": 19, "O_O_bonds": 0}, "structure_from_the_learned_potentials": {"cell_angstrom": [10.5, 10.5, 30.0], "elements": "Si O Si O O O O Si Si Si O Si Si O O O O O Si O O O Si Si O O Si O O Si Si O Si O O O O O Si O O Si O O O O O Si Si O O O O Si Si O O O O O O Si Si O O O O Si O Si O O O Hf Hf O Hf Hf O Hf Hf O O O O O O O O O Hf Hf Hf O O O O O O O Hf Hf Hf Hf O O O O Hf O O O Hf O O Hf O O O O O Hf O O O O O Hf O O O O Hf O Hf Hf Hf Hf O O O O O Hf O O Po O Po O O Po O O O O Po In O O Po O O O Po In O", "tags": "11111001000011011001110101010110000100111000010100101100000111001011101122211121121121111122211112121112121211111212221211212212111211111211122111111111111111111111111", "positions_angstrom": [[6.511, 5.97, 9.925], [3.58, 2.237, 13.356], [1.272, 3.872, 10.695], [5.309, 6.888, 10.527], [7.366, 0.263, 10.191], [4.228, 0.771, 6.204], [3.615, 0.023, 8.558], [2.018, 7.952, 11.997], [8.544, 1.323, 6.32], [1.654, 8.799, 6.824], [7.317, 7.693, 6.301], [6.32, 3.353, 6.356], [7.856, 8.263, 13.956], [7.162, 2.756, 10.384], [10.498, 6.438, 8.745], [8.365, 6.79, 13.415], [5.974, 5.653, 13.017], [3.289, 8.769, 6.655], [4.272, 9.977, 7.173], [1.256, 8.449, 13.437], [0.418, 2.605, 11.414], [6.483, 8.634, 13.174], [1.027, 1.058, 6.035], [5.877, 2.976, 9.42], [3.034, 5.487, 8.221], [4.619, 2.178, 10.04], [7.544, 6.204, 6.943], [7.683, 5.794, 11.013], [8.376, 9.32, 8.184], [3.959, 9.889, 16.272], [7.598, 5.638, 12.628], [3.107, 3.1, 7.33], [0.102, 6.146, 7.165], [7.594, 2.522, 5.771], [7.888, 10.376, 5.904], [8.183, 4.232, 13.12], [9.104, 5.886, 6.636], [1.35, 9.315, 8.366], [0.366, 0.947, 11.113], [9.882, 0.31, 10.014], [0.375, 7.889, 11.273], [2.081, 4.222, 7.865], [1.308, 1.248, 7.64], [0.946, 4.78, 6.858], [2.177, 1.953, 5.257], [2.776, 4.019, 11.196], [8.712, 1.345, 7.964], [7.354, 1.44, 11.348], [7.343, 9.203, 6.904], [6.665, 4.953, 6.363], [6.056, 1.174, 12.309], [1.139, 9.95, 5.777], [4.072, 0.35, 17.623], [0.655, 6.679, 10.214], [8.544, 0.18, 9.088], [5.803, 9.532, 7.296], [6.145, 2.661, 7.834], [0.892, 7.412, 6.515], [7.179, 6.339, 8.522], [7.182, 5.577, 16.722], [1.247, 3.564, 9.111], [3.574, 1.947, 15.007], [2.012, 0.276, 8.752], [4.918, 3.121, 5.519], [3.711, 0.314, 14.972], [10.025, 1.533, 5.675], [1.81, 0.755, 10.297], [0.125, 9.584, 13.653], [5.621, 4.593, 9.612], [3.613, 2.255, 6.03], [2.263, 7.095, 10.317], [9.054, 9.262, 13.458], [1.974, 9.603, 22.894], [8.98, 7.932, 24.025], [0.241, 5.495, 22.416], [5.038, 6.582, 15.511], [8.973, 2.572, 21.808], [9.713, 3.06, 13.302], [8.99, 4.506, 22.922], [4.039, 4.769, 19.122], [6.316, 7.604, 16.87], [7.231, 6.687, 24.152], [3.638, 2.943, 18.116], [7.104, 1.023, 21.634], [5.479, 1.54, 23.599], [7.619, 2.886, 17.05], [3.593, 4.42, 14.697], [7.217, 6.225, 20.464], [5.852, 3.803, 18.777], [8.857, 1.52, 19.986], [3.722, 0.204, 23.432], [7.223, 0.204, 23.443], [5.478, 7.94, 24.018], [6.362, 8.682, 18.599], [1.762, 7.403, 18.494], [10.036, 4.027, 18.115], [1.852, 1.825, 19.728], [3.733, 9.126, 24.735], [3.72, 6.272, 20.536], [8.981, 1.536, 23.615], [0.074, 0.349, 19.735], [1.617, 2.97, 17.662], [5.565, 7.583, 20.126], [3.741, 5.499, 22.415], [2.26, 2.25, 15.89], [1.98, 1.54, 23.597], [5.091, 6.431, 18.437], [1.97, 7.033, 22.218], [5.551, 2.095, 17.721], [3.643, 1.136, 21.605], [0.411, 7.02, 16.286], [2.025, 4.645, 18.932], [1.953, 2.622, 21.749], [5.491, 4.512, 22.912], [3.896, 8.987, 20.319], [0.22, 0.202, 23.442], [5.472, 7.032, 22.212], [3.731, 6.685, 24.155], [7.271, 8.822, 20.84], [0.226, 9.122, 24.743], [9.105, 6.694, 18.481], [7.305, 0.011, 19.692], [7.22, 9.125, 24.743], [0.072, 1.338, 17.75], [1.99, 4.51, 22.913], [0.231, 6.681, 24.162], [7.238, 3.55, 21.364], [7.246, 5.496, 22.414], [0.204, 3.576, 21.382], [0.272, 10.067, 15.203], [3.824, 3.666, 21.08], [5.48, 9.605, 22.883], [3.495, 0.402, 19.618], [0.268, 6.303, 20.445], [0.499, 5.836, 18.156], [8.992, 7.747, 20.244], [5.535, 2.517, 21.757], [1.977, 7.935, 24.023], [1.435, 4.715, 16.532], [6.98, 0.624, 17.772], [0.301, 1.083, 21.642], [8.984, 7.029, 22.217], [8.974, 9.599, 22.897], [1.951, 8.006, 20.348], [9.543, 2.401, 15.078], [0.173, 8.923, 20.767], [8.822, 1.219, 16.584], [3.303, 9.039, 11.855], [1.879, 5.611, 14.697], [0.402, 5.227, 10.955], [2.943, 6.685, 12.7], [4.088, 1.047, 11.766], [7.752, 8.207, 15.567], [8.679, 1.612, 12.215], [9.061, 9.608, 19.019], [4.981, 2.436, 15.755], [0.828, 8.874, 16.913], [3.658, 5.58, 10.163], [2.742, 8.804, 16.345], [0.74, 4.31, 13.669], [7.948, 4.625, 18.355], [1.812, 9.859, 19.156], [5.432, 1.29, 19.753], [0.507, 0.307, 12.584], [5.607, 4.767, 14.987], [4.836, 7.652, 12.604], [5.284, 9.076, 16.082]]}, "structure_after_r2SCAN": {"cell_angstrom": [10.5, 10.5, 30.0], "elements": "Si O Si O O O O Si Si Si O Si Si O O O O O Si O O O Si Si O O Si O O Si Si O Si O O O O O Si O O Si O O O O O Si Si O O O O Si Si O O O O O O Si Si O O O O Si O Si O O O Hf Hf O Hf Hf O Hf Hf O O O O O O O O O Hf Hf Hf O O O O O O O Hf Hf Hf Hf O O O O Hf O O O Hf O O Hf O O O O O Hf O O O O O Hf O O O O Hf O Hf Hf Hf Hf O O O O O Hf O O Po O Po O O Po O O O O Po In O O Po O O O Po In O", "tags": "11111001000011011001110101010110000100111000010100101100000111001011101122211121121121111122211112121112121211111212221211212212111211111211122111111111111111111111111", "positions_angstrom": [[6.492, 5.962, 9.905], [3.343, 2.026, 13.004], [1.284, 3.887, 10.683], [5.315, 6.894, 10.525], [7.356, 0.255, 10.18], [4.228, 0.771, 6.204], [3.615, 0.023, 8.558], [1.98, 7.936, 11.941], [8.544, 1.323, 6.32], [1.654, 8.799, 6.824], [7.317, 7.693, 6.301], [6.32, 3.353, 6.356], [7.76, 8.232, 13.775], [7.125, 2.75, 10.379], [10.498, 6.438, 8.745], [8.2, 6.708, 13.363], [5.901, 5.426, 12.766], [3.289, 8.769, 6.655], [4.272, 9.977, 7.173], [1.189, 8.396, 13.389], [0.448, 2.604, 11.4], [6.419, 8.62, 12.966], [1.027, 1.058, 6.035], [5.842, 2.977, 9.411], [3.034, 5.487, 8.221], [4.58, 2.172, 10.01], [7.544, 6.204, 6.943], [7.712, 5.728, 10.932], [8.376, 9.32, 8.184], [3.62, 9.678, 15.888], [7.545, 5.526, 12.524], [3.107, 3.1, 7.33], [0.102, 6.146, 7.165], [7.594, 2.522, 5.771], [7.888, 10.376, 5.904], [8.126, 4.152, 13.09], [9.104, 5.886, 6.636], [1.35, 9.315, 8.366], [0.367, 0.954, 11.089], [9.899, 0.319, 9.983], [0.328, 7.896, 11.235], [2.081, 4.222, 7.865], [1.308, 1.248, 7.64], [0.946, 4.78, 6.858], [2.177, 1.953, 5.257], [2.772, 4.078, 11.188], [8.712, 1.345, 7.964], [7.34, 1.436, 11.334], [7.343, 9.203, 6.904], [6.665, 4.953, 6.363], [6.052, 1.184, 12.302], [1.139, 9.95, 5.777], [3.801, 0.126, 17.228], [0.621, 6.676, 10.206], [8.544, 0.18, 9.088], [5.803, 9.532, 7.296], [6.145, 2.661, 7.834], [0.892, 7.412, 6.515], [7.179, 6.339, 8.522], [6.884, 5.468, 16.349], [1.252, 3.555, 9.106], [3.27, 1.75, 14.649], [2.012, 0.276, 8.752], [4.918, 3.121, 5.519], [3.292, 0.106, 14.613], [10.025, 1.533, 5.675], [1.831, 0.748, 10.301], [0.031, 9.516, 13.52], [5.594, 4.593, 9.586], [3.613, 2.255, 6.03], [2.22, 7.112, 10.282], [8.976, 9.173, 13.231], [1.664, 9.358, 22.472], [8.67, 7.687, 23.602], [-0.069, 5.25, 21.994], [4.92, 6.499, 14.935], [8.658, 2.333, 21.404], [9.721, 3.065, 13.224], [8.679, 4.261, 22.499], [3.671, 4.556, 18.686], [6.033, 7.497, 16.482], [6.921, 6.442, 23.73], [3.346, 2.698, 17.762], [6.799, 0.788, 21.217], [5.168, 1.294, 23.176], [7.312, 2.717, 16.61], [3.454, 4.274, 14.415], [6.899, 5.957, 19.994], [5.551, 3.681, 18.292], [8.556, 1.296, 19.57], [3.411, -0.041, 23.009], [6.912, -0.042, 23.021], [5.167, 7.695, 23.596], [5.99, 8.543, 18.199], [1.531, 7.137, 18.164], [9.779, 3.818, 17.558], [1.542, 1.579, 19.314], [3.422, 8.881, 24.312], [3.426, 6.064, 20.118], [8.671, 1.291, 23.192], [-0.232, 0.116, 19.347], [1.312, 2.744, 17.318], [5.247, 7.351, 19.71], [3.431, 5.253, 21.992], [1.952, 2.125, 15.497], [1.67, 1.295, 23.174], [4.751, 6.265, 17.983], [1.659, 6.788, 21.795], [5.285, 1.896, 17.312], [3.336, 0.922, 21.188], [0.154, 6.738, 15.955], [1.65, 4.295, 18.802], [1.642, 2.403, 21.332], [5.181, 4.267, 22.489], [3.614, 8.795, 19.936], [-0.09, -0.043, 23.019], [5.161, 6.787, 21.79], [3.42, 6.44, 23.733], [6.952, 8.566, 20.417], [-0.084, 8.877, 24.321], [8.818, 6.465, 18.103], [6.99, -0.212, 19.286], [6.91, 8.88, 24.321], [-0.243, 1.082, 17.409], [1.68, 4.265, 22.491], [-0.079, 6.436, 23.739], [6.929, 3.318, 20.93], [6.936, 5.251, 21.992], [-0.118, 3.338, 20.973], [0.022, 9.944, 15.092], [3.542, 3.451, 20.654], [5.169, 9.36, 22.46], [3.203, 0.208, 19.207], [-0.076, 6.036, 20.045], [0.236, 5.563, 17.929], [8.689, 7.531, 19.847], [5.225, 2.286, 21.347], [1.666, 7.69, 23.601], [1.596, 4.65, 16.441], [6.742, 0.45, 17.384], [-0.006, 0.862, 21.232], [8.673, 6.784, 21.794], [8.664, 9.354, 22.475], [1.718, 7.819, 19.983], [9.547, 2.329, 14.962], [-0.108, 8.68, 20.356], [8.58, 1.056, 16.197], [3.261, 9.011, 11.849], [1.843, 5.622, 14.624], [0.374, 5.219, 10.935], [2.866, 6.644, 12.634], [4.16, 0.835, 11.586], [7.588, 8.244, 15.392], [8.7, 1.598, 12.15], [8.75, 9.369, 18.633], [4.705, 2.154, 15.377], [0.534, 8.579, 16.668], [3.655, 5.623, 10.158], [2.444, 8.565, 16.067], [0.609, 4.431, 13.622], [7.627, 4.453, 17.94], [1.529, 9.632, 18.749], [5.14, 1.102, 19.342], [0.476, 0.269, 12.537], [5.429, 4.572, 14.657], [4.754, 7.549, 12.756], [4.95, 8.884, 15.588]]}, "run_times": ["melt and quench of 2 cells with the learned potential PET-MAD, 64 runs (167 atoms): 2,156 to 4,934 s each on 4 vCPUs (AMD EPYC, Intel Xeon).", "r²SCAN relaxation, 125 runs (167 atoms): 555 to 2,486 s each on 16 vCPUs (AMD EPYC, Intel Xeon).", "HSE06 single point, 4 runs (167 atoms): 668 to 1,699 s each on 16 vCPUs (AMD EPYC, Intel Xeon)."]}